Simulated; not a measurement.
{"formula": "MnB4", "space_group": "Pnnm", "property": "a calculation that gave no result", "of": {"calculation": "a search for hops corrected by DFT", "settings": {"ion": "B", "by": "interstitial", "directions": 1}}, "method": {"name": "a search for hops corrected by DFT, for the crystal as relaxed in r²SCAN", "program": "UPET 0.3.1, and the DFT code"}, "notes": ["The remaining notes are on the crystal's structure and ground state.", "r²SCAN can give a metal moments that are too large, or that the real one lacks, and can choose the wrong order."], "structure": {"cell": {"a": 4.594, "b": 5.336, "c": 2.938}, "sites": [["Mn", "2a", 0, 0, 0], ["B", "4g", 0.1666, 0.3691, 0], ["B", "4g", 0.2345, 0.6835, 0]], "relaxed_in": "r²SCAN", "starting_structure": "a calculated one from the Materials Project"}, "ground_state": {"method": "r²SCAN", "program": "dft", "energy_above_hull_meV_per_atom": 0, "magnetic_order": "antiferromagnetic"}, "notes_on_the_results": {"notes": ["No barrier is given for interstitial B, since DFT didn't settle the saddle in 10 steps from the learned potential's structure. The search ran in the learned potential PET-OMat, in a supercell of 80 atoms that repeats every 9.2 Å, with the crystal's lattice held. The interstitial is neutral, since the crystal is a metal. As the potential relaxes it in this supercell, without DFT, the interstitial can rest in several forms. Form A is a pair of B atoms 1.57 Å apart that share one B1 site. Form B, which is 0.07 eV higher, is at (0.41, 0.21, 0.00), with 6 B at 1.70 to 1.96 Å and 3 Mn at 2.13 Å. In r²SCAN, form A is the lowest, and form B is 0.03 eV higher. Energies are counted from the interstitial's lowest form, and the potential's values, in the same supercell, are in brackets. Those values, all of the potential's other figures below and the lengths of the hops come from structures that the potential relaxed and DFT didn't. The interstitial's hop calculated in r²SCAN is one from form A to form A, in which 3 atoms move, but not in step, by 1.88, 0.87 and 0.80 Å, with its saddle at 1.65 eV (0.57). DFT's steps broke off before they had settled the saddle at 1.65 eV, so that energy is only the last step's, and is no result. The potential's own energies, on structures that it relaxed and DFT didn't, give 0.57 eV in this supercell. Taken as they stand, DFT's give a path along a at 1.65 eV. That figure comes from a run that broke down, so it is no result. In the supercell the potential has 0.57 eV for the saddle that limits its own easiest path, and on the same structures, with no atom moved, a second potential, MACE-MPA-0, has 0.28 eV."]}, "run_times": {"this_calculation": ["The learned potential PET-OMat, relaxations and nudged elastic bands for an interstitial's hops, then single points of the smaller cell in MACE-MPA-0 (81 atoms, at least 12 paths, minima and saddles relaxed again with 321 atoms): 18 min on 16 vCPUs (Intel Xeon).", "The learned potential PET-OMat, finite-difference Hessian to precondition DFT's steps, 3 runs (81 atoms): 49 to 78 s each on 4 vCPUs (AMD EPYC), summing to 3.1 min.", "r²SCAN single point, 29 runs (81 atoms, 96 k-points, spin-polarised): 2.0 to 5.9 min each on 16 vCPUs (AMD EPYC), summing to 1.8 h.", "Together these used 34 vCPU-hours."]}}